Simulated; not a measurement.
{"formula": "Ca2AgAu3Ga4", "space_group": "P-4m2", "property": "relaxed structure and formation energy", "method": {"name": "r²SCAN", "program": "our DFT code", "known_error": "On alloys and other crystals with few anions or none in our tests, it missed measured formation enthalpies by 0.05 eV per atom and volumes by 1.5% on average. Its competing phases and elements may have used any of our builds. Put on one zero, their energies agreed within 0.13 meV per atom in nine of ten, but about one magnetic run in fifty ended in another state."}, "notes": ["A learned potential took the relaxation's first steps, and DFT finished it. No distortion of lower symmetry was looked for, except any that an order of spins or orbitals brings, so the crystal may be unstable against one.", "The values with spin–orbit coupling rest on a further run, with no atom moved. All the others leave it out. In our tests on six compounds, our DFT code and VASP differed by 0.01 eV per atom on average in the coupling's effect on the formation energy.", "The hull is built from a list of measured and predicted phases of these elements, in the same method. Most of those were relaxed by a learned potential and then loosely by DFT, which in a few left the potential's cell as it was.", "In our tests the cohesive energies of 22 transition metals missed by 0.4 eV per atom on average, and a compound carries its elements' errors in proportion.", "The states at the Fermi level are averaged over about 0.1 eV.", "A label such as Au1 counts that element's sites, in the structure's order.", "The formation energy is relative to fcc Ca, fcc Ag, fcc Au and α-Ga.", "Our list of phases has no other structure of this formula, so none was compared."], "structure": {"cell": {"a": 4.332, "c": 10.785}, "sites": [["Ca", "2g", 0, 0.5, 0.2524], ["Ag", "1a", 0, 0, 0], ["Au", "1b", 0.5, 0.5, 0], ["Au", "2g", 0, 0.5, 0.6343], ["Ga", "1c", 0.5, 0.5, 0.5], ["Ga", "1d", 0, 0, 0.5], ["Ga", "2g", 0, 0.5, 0.8669]], "relaxed_in": "r²SCAN", "before_relaxation": {"source": "a calculated one from the Alexandria database", "space_group": "P-4m2", "cell": {"a": 4.377, "c": 10.955}, "sites": [["Ca", "2g", 0, 0.5, 0.2515], ["Ag", "1a", 0, 0, 0], ["Au", "1b", 0.5, 0.5, 0], ["Au", "2g", 0, 0.5, 0.6367], ["Ga", "1c", 0.5, 0.5, 0.5], ["Ga", "1d", 0, 0, 0.5], ["Ga", "2g", 0, 0.5, 0.8675]]}}, "values": {"formation_energy_eV_per_atom": -0.545, "energy_above_hull_meV_per_atom": 15, "cohesive_energy_eV_per_atom": 3.41, "band_gap_eV": 0.0, "states_at_fermi_level_per_eV_per_atom": 0.39, "unenhanced_sommerfeld_coefficient_mJ_per_K2_per_mol_of_atoms": 0.93, "density_g_per_cm3": 8.68, "volume_Å3_per_atom": 20.24, "magnetic_order": "none", "formation_energy_with_spin_orbit_eV_per_atom": -0.563, "band_gap_with_spin_orbit_eV": 0.0, "states_at_fermi_level_with_spin_orbit_per_eV_per_atom": 0.4, "dimensions_of_bonding": 3, "is_polar": false, "nearest_neighbours_Å": {"Au–Ga": 2.51, "Ag–Ga": 2.6, "Ca–Au": 3.3}, "neighbours": {"Ca": "6 Au (4 at 3.30 and 2 at 3.48 Å), 8 Ga (4 at 3.32 and 4 at 3.44 Å) and 2 Ag at 3.48 Å", "Ag": "4 Ga at 2.60 Å, 4 Au at 3.06 Å and 4 Ca at 3.48 Å [distorted cuboctahedron]", "Au1": "4 Ga at 2.60 Å, 4 Ag at 3.06 Å and 4 Ca at 3.48 Å [distorted cuboctahedron]", "Au2": "5 Ga (1 at 2.51 and 4 at 2.61 Å) and 4 Ca at 3.30 Å", "Ga1 and Ga2": "4 Au at 2.61 Å, 4 Ga at 3.06 Å and 4 Ca at 3.44 Å [distorted cuboctahedron]", "Ga3": "3 Au (1 at 2.51 and 2 at 2.60 Å), 2 Ag at 2.60 Å and 4 Ca at 3.32 Å"}, "lowest_mixture_of_other_formulas": [{"formula": "Ca2Au3Ga5", "space_group": "Ibam", "share_of_atoms": 0.5, "formation_energy_eV_per_atom": -0.584, "structure_is_from": "Alexandria"}, {"formula": "Ca3Au4Ga4", "space_group": "Immm", "share_of_atoms": 0.275, "formation_energy_eV_per_atom": -0.697, "structure_is_from": "Alexandria"}, {"formula": "CaAu2Ga2", "space_group": "P4/nmm", "share_of_atoms": 0.125, "formation_energy_eV_per_atom": -0.605, "structure_is_by_analogy": true}, {"formula": "Ag", "share_of_atoms": 0.1}], "energy_above_that_mixture_meV_per_atom": 15}, "notes_on_the_results": {"notes": ["No lower state came from starting with parallel spins."]}, "run_times": {"relaxation_and_ground_state": ["The learned potential PET-MAD, first guess at the structure, which DFT may not use (10 atoms): 14 s on 4 vCPUs (Intel Xeon).", "Our DFT code, r²SCAN single point, 5 runs (10 atoms): from 16 s (192 k-points, light settings) to 33 s (432 k-points) on 4 vCPUs (AMD EPYC), summing to 1.9 min.", "Our DFT code, r²SCAN relaxation, 2 runs (10 atoms): 16 s (196 k-points, 7 steps) and 22 s (432 k-points, 6 steps) on 16 vCPUs (AMD EPYC).", "Our DFT code, r²SCAN single point with band energies (10 atoms, 256 k-points, bands at 121 k-points): 18 s on 16 vCPUs (AMD EPYC).", "Our DFT code, r²SCAN single point with density of states (10 atoms, 147 k-points, 1,176-point k-mesh for the density of states): 27 s on 16 vCPUs (AMD EPYC).", "Our DFT code, r²SCAN+SOC single point with density of states (10 atoms, 147 k-points, 1,176-point k-mesh for the density of states): 53 s on 16 vCPUs (AMD EPYC).", "Together these used 45 vCPU-minutes."]}}